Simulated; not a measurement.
{"formula": "ScRuPdSn", "space_group": "F-43m", "property": "orbital make-up of the electronic states", "method": {"name": "r²SCAN, with Löwdin's projections of the states", "program": "our DFT code", "known_error": "In our tests on 61 crystals, our DFT code and VASP agreed within 0.05 eV on a centre and 1 point on a share nine times in ten, but another choice of orbitals often changes a share by 10 to 60% of itself, and typically moves a centre by 0.1 eV, or by 0.3 for an early metal's d and 0.7 for a metal's p."}, "notes": ["Our DFT code projects the states on free atoms' orbitals, made orthogonal by Löwdin's method, and our own script averages over energy, so counts and shares are approximate.", "A shell's centre is the mean energy of the middle 80% of its filled states, over all its element's atoms, and its marks are the means around their 10% and 90% points. Its count includes its share of the bonds, so a formally empty shell has one too.", "Energies are from the Fermi level, and states are counted down to −12 eV, or −17 for Sc 3d, Sn 5s and Sn 5p. A shell may have gaps between its marks, so its centre is a mean and needn't be a level. Weight in a distant band can pull a mark far out, and the centre too.", "Densities of states are of both spins, and are converged to about 5%, except beside narrow peaks and in dips. Those at the Fermi level are averaged over about 0.1 eV, so beside a steep edge they take in its tail.", "The rest of the states lies in shells that aren't named, such as most elements' outer s, or in no orbital, as between the atoms. Most metals' empty p shells aren't projected on, so their neighbours' counts and shares take in part of that weight.", "The d shell of Sc is wide enough to take in part of the neighbours' states, so its weight in the filled states and at the Fermi level can be too high.", "These states are calculated without spin–orbit coupling, which would split Sn 5p."], "caution": "The crystal's structure or ground state is in some doubt; see the notes after the results.", "structure": {"cell": {"a": 6.451}, "sites": [["Sc", "4a", 0, 0, 0], ["Ru", "4c", 0.25, 0.25, 0.25], ["Pd", "4d", 0.75, 0.75, 0.75], ["Sn", "4b", 0.5, 0.5, 0.5]], "relaxed_in": "r²SCAN", "starting_structure": "a calculated one from the Open Quantum Materials Database"}, "values": {"filled_shells": {"Sc 3d": {"electrons_per_atom": 1.8, "centre_eV": -2.68, "lower_mark_eV": -5.9, "upper_mark_eV": -0.6}, "Ru 4d": {"electrons_per_atom": 7.6, "centre_eV": -2.14, "lower_mark_eV": -4.4, "upper_mark_eV": -1.0}, "Pd 4d": {"electrons_per_atom": 9.3, "centre_eV": -3.99, "lower_mark_eV": -5.1, "upper_mark_eV": -2.3}, "Sn 5s": {"electrons_per_atom": 1.3, "centre_eV": -8.68, "lower_mark_eV": -9.6, "upper_mark_eV": -3.9}, "Sn 5p": {"electrons_per_atom": 2.8, "centre_eV": -4.0, "lower_mark_eV": -5.7, "upper_mark_eV": -1.3}}, "states_at_the_fermi_level_per_eV_per_atom": 0.74, "mean_states_per_eV_per_atom_in_ranges_from_the_fermi_level": {"−1.5 to 0 eV": 0.56, "−0.3 to 0 eV": 0.65, "0 to 0.3 eV": 0.68, "0 to 1.5 eV": 0.52}, "shares_at_the_fermi_level_percent": {"Ru 4d": 40, "Sc 3d": 18, "Pd 4d": 16, "Sn 5p": 15, "Sn 5s": 1, "the rest": 10}, "states_at_the_fermi_level_per_eV_per_atom_of_its_element": {"Sc 3d": 0.53, "Ru 4d": 1.17, "Pd 4d": 0.47, "Sn 5s": 0.034, "Sn 5p": 0.45}}, "ground_state": {"method": "r²SCAN", "program": "our DFT code", "energy_above_hull_meV_per_atom": 57, "magnetic_order": "ferromagnetic", "kind_of_order_is_decided_in_this_method": false}, "notes_on_the_results": {"notes": ["Within 1.5 eV of the Fermi level the density of states, per eV and atom and averaged over about 0.1 eV, is highest (1.25) at −1.40 eV. It stays above half of that from −1.98 to −1.12 eV, which reaches beyond those 1.5 eV. Within 1.5 eV of the Fermi level it is lowest (0.12) at −0.60 eV.", "The remaining notes are on the crystal's structure and ground state.", "The magnetic order is undecided, since the lowest states are too close to rank with confidence. DFT often gives a metal weak moments that the real one lacks, so this one's may not be real."]}, "run_times": {"this_property": ["Our DFT code, r²SCAN single point with density of states (4 atoms, 10×10×10 k-mesh, 18×18×18 k-mesh for the density of states, spin-polarised): 57 s on 4 vCPUs (AMD EPYC)."]}}